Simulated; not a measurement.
{"formula": "Ga2TeSe2", "space_group": "I4_1md", "property": "piezoelectric response", "method": {"name": "r²SCAN+rVV10, from the Berry phases and stresses of strained cells, the Born charges and the vibrations at Γ, at 0 K, with the response to a field in r²SCAN", "program": "dft", "known_error": "In our tests of r²SCAN on three crystals like wurtzite, d₃₃ was 2 to 20% from the measured one, and a soft crystal's coefficients, or those whose electrons' and atoms' parts largely cancel, can be much further off."}, "notes": ["The coefficients are the independent ones of one domain, in Voigt's notation, with x along a and y in the plane of a and b. e is for a held strain, and d for a free crystal.", "The values leave out spin–orbit coupling.", "The remaining notes are on the crystal's structure and ground state.", "The gap in r²SCAN+rVV10 is typically 20 to 30% too narrow, by our tests.", "With spin–orbit coupling a gap in r²SCAN+rVV10 is usually too narrow, so it needn't be nearer the real one than the gap without."], "caution": "Some of these results are doubtful; see the notes after them.", "values": {"largest_longitudinal_e_C_per_m2": 0.06, "largest_longitudinal_d_pC_per_N": 1.5, "largest_shear_d_pC_per_N": 2.7, "size_of_hydrostatic_d_pC_per_N": 1.2, "largest_longitudinal_g_mV_m_per_N": 21.8, "largest_thickness_coupling_k2_percent": 0.1, "largest_shear_thickness_coupling_k2_percent": 0.2, "largest_clamped_film_e31f_C_per_m2": 0.1, "largest_harvesting_figure_GPa": 0.1, "e_C_per_m2": {"e15": -0.04, "e31": -0.09, "e33": 0.04}, "d_pC_per_N": {"d15": -2.0, "d31": -1.4, "d33": 1.5}, "elastic_constants_GPa": {"C11": 63.5, "C12": 14.2, "C13": 12.9, "C33": 48.2, "C44": 21.5, "C66": 13.3}}, "structure": {"cell": {"a": 7.279, "c": 10.676}, "sites": [["Ga", "8b", 0, 0.2252, 0], ["Te", "4a", 0, 0, 0.5994], ["Se", "8b", 0, 0.2496, 0.2255]], "relaxed_in": "r²SCAN+rVV10", "starting_structure": "a calculated one from the Materials Project"}, "ground_state": {"method": "r²SCAN+rVV10", "program": "dft", "energy_above_hull_meV_per_atom": 0, "magnetic_order": "none"}, "notes_on_the_results": {"notes": ["The longitudinal e is largest in size along any direction 58° from c, at −0.06 C/m². Of that, +0.10 comes from the electrons with the atoms held, and −0.16 from the atoms' shifts, to which the vibration at 201 cm⁻¹ (59% Ga and 33% Se, by kinetic energy) gives −0.16.", "A plate's most nearly longitudinal thickness vibration has a coupling k² of up to 0.1%, with the plate's normal along (x, y, z) = (0.60, 0.60, 0.53). Along it, the static permittivity with the cell held is 9.0, and the stiffness against stretching is 53 GPa. A shear thickness vibration's k² is up to 0.2%, with the normal along (x, y, z) = (0.36, 0.36, 0.86).", "In a film that its substrate holds in the plane, the transverse coefficient e₃₁,f, which is the charge on its faces for a stretch in the plane, is up to 0.10 C/m² in size, with the film's normal along c. The harvesting figure e₃₁,f²/ε is up to 0.1 GPa, with the normal along c, where the film's relative permittivity is 7.8.", "In size, the largest longitudinal d is 1.5 pC/N, along c. The largest voltage coefficient g of a plate with electrodes on its faces, which is d over the free crystal's permittivity, both along its normal, is 21.8 mV m/N, along c. The largest shear coefficient of any cut is 2.7 pC/N in size, with the field along any direction 31° from c, and the shear in a plane that contains the field. The hydrostatic coefficient, which is the polarisation that an equal pressure on all sides gives, is 1.2 pC/N in size. For a field along the polar axis, in whichever sense gives the larger result, the least of the three principal strain coefficients is −1.4 pC/N.", "No total e here reaches 0.1 C/m², and two programs' values can differ by 0.02 C/m², so e and the figures that follow from it are rough."]}, "run_times": {"this_property": ["r²SCAN+rVV10 finite-difference Γ-point phonons with their ground state (10 atoms, 75 k-points): 3.1 min on 16 vCPUs (AMD EPYC).", "r²SCAN DFPT permittivity and Born charges with their ground state (10 atoms, 75 k-points, 144-point k-mesh for the field's response in a reduced basis): 3.0 min on 16 vCPUs (AMD EPYC).", "r²SCAN+rVV10 single point with Berry-phase polarisation, 5 runs (10 atoms, 4×4×4 k-mesh): 60 to 77 s each on 4 vCPUs (Intel Xeon), summing to 5.8 min.", "Together these used 2.0 vCPU-hours."]}}